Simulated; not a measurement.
{"formula": "Ca6Ag5", "space_group": "Immm", "property": "orbital make-up of the electronic states", "method": {"name": "r²SCAN, with Löwdin's projections of the states", "program": "our DFT code", "known_error": "In our tests on 61 crystals, our DFT code and VASP agreed within 0.05 eV on a centre and 1 point on a share nine times in ten, but another choice of orbitals often changes a share by 10 to 60% of itself, and typically moves a centre by 0.1 eV, or by 0.3 for an early metal's d and 0.7 for a metal's p."}, "notes": ["Our DFT code projects the states on free atoms' orbitals, made orthogonal by Löwdin's method, and our own script averages over energy, so counts and shares are approximate.", "A shell's centre is the mean energy of the middle 80% of its filled states, over all its element's atoms, and its marks are the means around their 10% and 90% points. Its count includes its share of the bonds, so a formally empty shell has one too.", "Energies are from the Fermi level, and states are counted down to −12 eV. A shell may have gaps between its marks, so its centre is a mean and needn't be a level. Weight in a distant band can pull a mark far out, and the centre too.", "Densities of states are of both spins, and are converged to about 5%, except beside narrow peaks and in dips. Those at the Fermi level are averaged over about 0.1 eV, so beside a steep edge they take in its tail.", "The empty d shell of Ca is projected on for the shares, and not for the counts.", "The d shell of Ca is wide enough to take in part of the neighbours' states, so its weight at the Fermi level can be too high."], "caution": "Some of these results are doubtful; see the notes after them.", "values": {"filled_shells": {"Ag 4d": {"electrons_per_atom": 9.9, "centre_eV": -5.09, "lower_mark_eV": -5.3, "upper_mark_eV": -4.8}}, "states_at_the_fermi_level_per_eV_per_atom": 0.78, "mean_states_per_eV_per_atom_in_ranges_from_the_fermi_level": {"−1.5 to 0 eV": 0.4, "−0.3 to 0 eV": 0.6, "0 to 0.3 eV": 0.75, "0 to 1.5 eV": 0.7}, "shares_at_the_fermi_level_percent": {"Ca 3d": 54, "Ag 4d": 2, "the rest": 44}, "states_at_the_fermi_level_per_eV_per_atom_of_its_element": {"Ca 3d": 0.77, "Ag 4d": 0.031}}, "structure": {"cell": {"a": 5.239, "b": 7.336, "c": 15.543}, "sites": [["Ca", "4g", 0, 0.2491, 0], ["Ca", "8l", 0, 0.2499, 0.3335], ["Ag", "2b", 0, 0.5, 0.5], ["Ag", "4i", 0, 0, 0.1666], ["Ag", "4j", 0.5, 0, 0.3307]], "relaxed_in": "r²SCAN", "starting_structure": "a calculated one from the Alexandria database"}, "ground_state": {"method": "r²SCAN", "program": "our DFT code", "energy_above_hull_meV_per_atom": 52, "magnetic_order": "none"}, "notes_on_the_results": {"notes": ["Within 1.5 eV of the Fermi level the density of states, per eV and atom and averaged over about 0.1 eV, is highest (0.83) at +0.45 eV. Within 1.5 eV of the Fermi level it is lowest (0.22) at the lower end of that range.", "The rest of the states lies in shells that aren't named, such as most elements' outer s, or in no orbital, as between the atoms. At the Fermi level it is so large that the named shells are a poor description. Most metals' empty p shells aren't projected on, so their neighbours' counts and shares take in part of that weight."]}, "run_times": {"this_property": ["Our DFT code, r²SCAN single point with density of states, 2 runs (11 atoms, 7×7×7 k-mesh, 13×13×13 k-mesh for the density of states): 51 to 65 s each on 16 vCPUs (AMD EPYC).", "Of these, the runs added for the analysis of the shells (methods run: r²SCAN) used 14 vCPU-minutes.", "Of these, the runs added for the analysis of the Fermi level (methods run: r²SCAN) used 17 vCPU-minutes.", "A calculation may also rest on runs that weren't added for it."]}}